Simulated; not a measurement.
{"fragment": "N2O", "formula": "N2O", "covered_by": "CO*, 8 in the cell, or 7.8 a nm²", "face": "Ir(111)", "about": "Part of a network of reactions for the thermal atomic layer deposition of Ir on itself. The slab was cut from the crystal at rev-vdW-DF2's lattice (a = 3.859 Å), and is 11.1 Å thick, with its lowest 67% of atoms held. In rev-vdW-DF2's tests of this slab with Cl, CO and an adatom, a finer k-mesh than the energies' moved an energy of adsorption by up to 0.02 eV (1.0%), a wider cell (where the site was the same) by 0.05 eV (2.3%), and more held layers by 0.06 eV (2.9%), where the percentages are of those energies' mean size.", "method": "Plane-wave PAW DFT in our DFT code. rev-vdW-DF2 made the structures and vibrations, from starts that learned potentials proposed, and r²SCAN+rVV10, optB88-vdW and RPBE are single points on those structures. optB88-vdW is close kin to rev-vdW-DF2, so their agreement shows little. RPBE has no dispersion, so it binds large fragments too weakly, to the slab and to each other. A star marks what is adsorbed. Energies are electronic, with no zero-point energy unless they say so. PET-MAD ran with D3 dispersion. The slab is Ir96, with its lowest 64 atoms held, in a cell of 1.03 nm² by 30 Å, with a dipole correction. Its k-mesh is 2×2 shifted for structures and 3×3 shifted for energies, which are extrapolated from a Gaussian smearing of 0.2 eV. Each energy had a search for lower electronic states. rev-vdW-DF2's also tested for a magnet, and the other methods have spin only where it found one. In a bond or a structure the slab's atoms are marked (s) and the layer's (l), and z is from the slab's highest atom under the layer alone. Atoms count as bonded within 1.22 times the sum of their covalent radii plus 0.1 Å, and hollows of different stacking aren't told apart. Wavenumbers are with the slab held still, so by the reduced mass the stretch of a bond to one of its atoms is too low, by up to about half where that atom is much the lighter. The layer is held still too, so the stretch of a heavy atom's bond to one of its light atoms can be several times too low. The layer's copies are spectators, and whatever the equation names is added to them. Every structure has that same count, which stay whole on the slab but are arranged anew, and its energy is taken against the layer alone, as its own search arranged it, which needn't be the lowest way. What is added can squeeze the spectators into the rest of a small cell, which can cost more than on a wide face at this coverage. Only a metal atom that is added, bare or in a complex, may bond to spectators, and not if one of its ligands is their like. Any other bond to one counts as another species, and so as another step. Whether such a layer would form, or last at a process's temperature, isn't tested here.", "the_layer_alone_in_rev-vdW-DF2": {"copies_by_their_bonds": {"C to 1 Ir": 8}}, "known_errors": ["Against 9 binding energies of H, O and small molecules on Ru, Rh and Ir, derived from measurements, the mean absolute error was 0.33 eV (29% of the mean size) in rev-vdW-DF2, 0.49 (43%) in r²SCAN+rVV10, 0.33 (29%) in optB88-vdW and 0.29 (25%) in RPBE. In rev-vdW-DF2, all of them were too strong. RPBE's error is mostly that of NH₃ and two alkanes, which it binds too weakly or not at all. In rev-vdW-DF2, 7 differences between them of over 0.2 eV (0.61 on average) were 25% off, and 100% had the right sign. So rev-vdW-DF2 missed our pass mark (0.2 eV and 25%, with differences under 50% off and 85% right in sign). Trends between faces are barely tested. No measured case had a halogen, a precursor or a large ligand, or was on Mo or a compound.", "That check is of clean faces. Among spectators only two values were checked, water's binding among O on Ru and CO's barrier to burning among O on Rh (with 0.44 of a layer, against the measured 0.5), and the mean absolute error was 0.18 eV (20% of the mean size) in rev-vdW-DF2, 0.33 (37%) in r²SCAN+rVV10, 0.18 (21%) in optB88-vdW and 0.27 (30%) in RPBE. These are too few for a pass.", "A lower arrangement may exist. A fragment that is no step's reactant has seldom had such a start.", "Of 161 random states and tops on covered faces, a search twice as long from another seed found one lower by over 0.1 eV for 29 (18%), by 1.12 eV at most, and only a higher one for 25. It found one for 1 of the 2 that had none.", "In 14 random cases with no spin in the narrower cells, VASP's r²SCAN+rVV10 gave the saddles' heights over their two ends within 0.008 eV of this program's on average (1.0% of their mean size), and 0.04 eV at worst."], "search": "The learned potential PET-MAD relaxed 56 starts, and then 32 changes to the lowest. The starts brought the free molecule down onto the layer or into a hole in it, or took its poses from the clean face, so a lower form may lie behind a barrier. Another learned potential relaxed the lowest again. DFT relaxed 5 of the proposed structures.", "reaction": "N2O(g) → N2O*", "its_energy_eV": {"covered": {"rev-vdW-DF2": -0.18, "r²SCAN+rVV10": -0.42, "optB88-vdW": -0.21, "RPBE": 1.12, "range": "1.54 eV, 319% of their mean size (0.24 eV without RPBE)", "signs": "differ, but only by RPBE's"}, "clean": {"rev-vdW-DF2": -0.56, "r²SCAN+rVV10": -0.74, "optB88-vdW": -0.59, "RPBE": 0.26}}, "rise_from_the_clean_face_eV": {"rev-vdW-DF2": 0.38, "r²SCAN+rVV10": 0.32, "optB88-vdW": 0.38, "RPBE": 0.86, "range": "0.54 eV, 111% of their mean size (0.06 eV without RPBE)", "signs": "agree"}, "entrance": "PET-MAD pressed the molecule through the layer onto the slab and lifted it off in several ways, and DFT relaxed only the highest point of the lowest one or two, with the height of its centre held and springs that keep its bonds from stretching far, which can raise it. A point whose layer then moved by over 0.8 Å is passed over, so the easiest way in may be lower. It lay 6.3 Å from the slab, and at -0.07 eV against the free molecule in rev-vdW-DF2. So no clear barrier over the gas was seen, but the potential may hide one further in.", "in_rev-vdW-DF2": {"bonded": "N to 1 Ir; O to 1 Ir", "bonded_on_the_clean_face": "N to 1 Ir; O to 1 Ir", "bonds_to_the_slab_Å": {"N1–Ir(s)": [2.02], "O3–Ir(s)": [2.08]}, "own_bonds_Å": {"N1–N2": 1.21, "N2–O3": 1.34}, "bader_charge_e": -0.66, "bader_charges_e": {"N1": -0.3, "N2": 0.18, "O3": -0.54}, "work_function_eV": {"the_layer_alone": 6.23, "with_it": 6.4}, "wavenumbers_cm-1": "122 153 194 327 405 414 636 806 1543", "to_the_nearest_spectators_Å": ["O3–C(l) 2.75", "N1–C(l) 2.91", "O3–C(l) 2.91"], "structure_Å": "N1 0.00 0.00 1.83; N2 -1.04 -0.02 2.44; O3 -2.25 0.02 1.86; Ir(s) 0.28 0.09 -0.17; Ir(s) -2.38 0.07 -0.21; C(l) -4.99 -0.22 1.81; C(l) 1.47 2.51 1.79; C(l) -3.41 2.69 1.79"}, "run_times": ["a search for a fragment's layers with the learned potential PET-MAD (136 atoms): 3,047 s on 16 vCPUs (AMD EPYC).", "anneals by molecular dynamics, and relaxations with a learned potential, and not DFT (112 atoms): 83 s on one shared H100.", "relaxations with a learned potential, and not DFT, 2 runs (112 to 115 atoms): 1 to 2 s each on one shared H100.", "rev-vdW-DF2 relaxation of a slab in our DFT code, 10 runs (112 to 115 atoms): 79 to 653 s each on 16 vCPUs (AMD EPYC, Intel Xeon).", "rev-vdW-DF2 single point on a slab in our DFT code, with a search for lower electronic states, 6 runs (112 to 115 atoms): 76 to 1,528 s each on 16 vCPUs (AMD EPYC, Intel Xeon).", "a search for a fragment's poses with the learned potential PET-MAD (99 atoms): 608 s on 16 vCPUs (AMD EPYC).", "a search for a fragment's poses among spectators with the learned potential PET-MAD (115 atoms): 1,184 s on 16 vCPUs (Intel Xeon).", "r²SCAN+rVV10 single point on a slab in our DFT code, with a search for lower electronic states, 3 runs (112 to 115 atoms): 306 to 348 s each on 16 vCPUs (AMD EPYC).", "optB88-vdW single point on a slab in our DFT code, with a search for lower electronic states, 3 runs (112 to 115 atoms): 85 to 125 s each on 16 vCPUs (AMD EPYC, Intel Xeon).", "RPBE single point on a slab in our DFT code, with a search for lower electronic states, 3 runs (112 to 115 atoms): 60 to 98 s each on 16 vCPUs (AMD EPYC, Intel Xeon).", "rev-vdW-DF2 force constants of an adsorbate by finite differences in our DFT code (115 atoms): 1,456 s on 16 vCPUs (Intel Xeon).", "rev-vdW-DF2 relaxation with a molecule's height held in our DFT code, with the learned potential PET-MAD choosing the steps, 2 runs (115 atoms): 264 to 316 s each on 16 vCPUs (Intel Xeon)."]}